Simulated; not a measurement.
{"formula": "PdPtGa", "space_group": "Pnma", "property": "relaxed structure and formation energy", "method": {"name": "r²SCAN", "program": "our DFT code", "known_error": "On alloys and other crystals with few anions or none in our tests, it missed measured formation enthalpies by 0.05 eV per atom and volumes by 1.5% on average. Its competing phases and elements may have used any of our builds. Put on one zero, their energies agreed within 0.13 meV per atom in nine of ten, but about one magnetic run in fifty ended in another state."}, "notes": ["A learned potential took the relaxation's first steps, and DFT finished it. No distortion of lower symmetry was looked for, except any that an order of spins or orbitals brings, so the crystal may be unstable against one.", "The values with spin–orbit coupling rest on a further run, with no atom moved. All the others leave it out. In our tests on six compounds, our DFT code and VASP differed by 0.01 eV per atom on average in the coupling's effect on the formation energy.", "The hull is built from a list of measured and predicted phases of these elements, in the same method. Most of those were relaxed by a learned potential and then loosely by DFT, which in a few left the potential's cell as it was.", "In our tests the cohesive energies of 22 transition metals missed by 0.4 eV per atom on average, and a compound carries its elements' errors in proportion.", "The states at the Fermi level are averaged over about 0.1 eV.", "The formation energy is relative to fcc Pd (ferromagnetic in r²SCAN, unlike the real metal; the moments lower that metal by about 10 meV per Pd atom), fcc Pt and α-Ga."], "structure": {"cell": {"a": 5.481, "b": 4.083, "c": 7.887}, "sites": [["Pd", "4c", 0.1598, 0.25, 0.0686], ["Pt", "4c", 0.0397, 0.25, 0.71], ["Ga", "4c", 0.1948, 0.25, 0.3971]], "relaxed_in": "r²SCAN", "before_relaxation": {"source": "a calculated one from the Open Quantum Materials Database", "space_group": "Pnma", "cell": {"a": 5.581, "b": 4.103, "c": 7.832}, "sites": [["Pd", "4c", 0.1614, 0.25, 0.0694], ["Pt", "4c", 0.0412, 0.25, 0.7123], ["Ga", "4c", 0.1955, 0.25, 0.3976]]}}, "values": {"formation_energy_eV_per_atom": -0.625, "energy_above_hull_meV_per_atom": 16, "cohesive_energy_eV_per_atom": 4.83, "band_gap_eV": 0.0, "states_at_fermi_level_per_eV_per_atom": 0.34, "unenhanced_sommerfeld_coefficient_mJ_per_K2_per_mol_of_atoms": 0.81, "density_g_per_cm3": 13.97, "volume_Å3_per_atom": 14.71, "magnetic_order": "none", "formation_energy_with_spin_orbit_eV_per_atom": -0.602, "band_gap_with_spin_orbit_eV": 0.0, "states_at_fermi_level_with_spin_orbit_per_eV_per_atom": 0.36, "dimensions_of_bonding": 3, "is_polar": false, "nearest_neighbours_Å": {"Pd–Ga": 2.56, "Pt–Ga": 2.56}, "neighbours": {"Pd": "5 Ga (4 at 2.56 to 2.60 and 1 at 2.94 Å), 6 Pt (2 at 2.85, 3 at 2.90 and 1 at 3.03 Å) and 2 Pd at 2.90 Å", "Pt": "5 Ga (2 at 2.56, 1 at 2.61 and 2 at 2.91 Å), 2 Pt at 2.81 Å and 6 Pd (2 at 2.85, 3 at 2.90 and 1 at 3.03 Å)", "Ga": "5 Pt (2 at 2.56, 1 at 2.61 and 2 at 2.91 Å) and 5 Pd (4 at 2.56 to 2.60 and 1 at 2.94 Å)"}, "shortest_distances_of_other_pairs_Å": {"Ga–Ga": 3.37}, "lowest_mixture_of_other_formulas": [{"formula": "PdPt3Ga2", "space_group": "Pmc2_1", "share_of_atoms": 0.667, "formation_energy_eV_per_atom": -0.61, "structure_is_by_analogy": true}, {"formula": "Pd2Ga", "space_group": "Pnma", "share_of_atoms": 0.333, "formation_energy_eV_per_atom": -0.645, "structure_is_from": "the Materials Project"}], "energy_above_that_mixture_meV_per_atom": -3}, "notes_on_the_results": {"notes": ["The crystal lies 16 meV per atom above another structure of this formula, one from Alexandria in space group Pnma too but with its atoms arranged differently. That structure has a formation energy of −0.641 eV per atom and 14.8 Å³ per atom, and is listed with 12 atoms in its primitive cell. On its own mesh of k-points, that structure's gap is zero in r²SCAN.", "No lower state came from starting with parallel spins."]}, "run_times": {"relaxation_and_ground_state": ["The learned potential PET-MAD, first guess at the structure, which DFT may not use (12 atoms): 19 s on 4 vCPUs (AMD EPYC).", "Our DFT code, r²SCAN single point, 5 runs (12 atoms): from 10 s (48 k-points, spin-polarised) to 41 s (500 k-points) on 4 vCPUs (Intel Xeon), summing to 1.9 min.", "Our DFT code, r²SCAN relaxation, 2 runs (12 atoms): 15 s (210 k-points, 5 steps) and 21 s (500 k-points, 4 steps) on 16 vCPUs (Intel Xeon).", "Our DFT code, r²SCAN single point with band energies (12 atoms, 240 k-points, bands at 240 k-points): 22 s on 16 vCPUs (Intel Xeon).", "Our DFT code, r²SCAN single point with density of states (12 atoms, 108 k-points, 864-point k-mesh for the density of states): 14 s on 16 vCPUs (Intel Xeon).", "Our DFT code, r²SCAN+SOC single point with density of states (12 atoms, 108 k-points, 864-point k-mesh for the density of states): 46 s on 16 vCPUs (Intel Xeon).", "Together these used 40 vCPU-minutes."]}}